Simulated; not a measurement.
{"formula": "Hf2RhAu", "space_group": "P4/mmm", "property": "relaxed structure and formation energy", "method": {"name": "r²SCAN", "program": "our DFT code", "known_error": "On alloys and other crystals with few anions or none in our tests, it missed measured formation enthalpies by 0.05 eV per atom and volumes by 1.5% on average. Its competing phases and elements may have used any of our builds. Put on one zero, their energies agreed within 0.13 meV per atom in nine of ten, but about one magnetic run in fifty ended in another state."}, "notes": ["A learned potential took the relaxation's first steps, and DFT finished it. No distortion of lower symmetry was looked for, except any that an order of spins or orbitals brings, so the crystal may be unstable against one.", "The values with spin–orbit coupling rest on a further run, with no atom moved. All the others leave it out. In our tests on six compounds, our DFT code and VASP differed by 0.01 eV per atom on average in the coupling's effect on the formation energy.", "The hull is built from a list of measured and predicted phases of these elements, in the same method. Most of those were relaxed by a learned potential and then loosely by DFT, which in a few left the potential's cell as it was.", "In our tests the cohesive energies of 22 transition metals missed by 0.4 eV per atom on average, and a compound carries its elements' errors in proportion.", "The states at the Fermi level are averaged over about 0.1 eV.", "The formation energy is relative to hcp Hf, fcc Rh and fcc Au."], "values": {"formation_energy_eV_per_atom": -0.65, "energy_above_hull_meV_per_atom": 120, "cohesive_energy_eV_per_atom": 6.05, "band_gap_eV": 0.0, "states_at_fermi_level_per_eV_per_atom": 0.77, "unenhanced_sommerfeld_coefficient_mJ_per_K2_per_mol_of_atoms": 1.8, "density_g_per_cm3": 14.9, "volume_Å3_per_atom": 18.31, "magnetic_order": "none", "formation_energy_with_spin_orbit_eV_per_atom": -0.669, "band_gap_with_spin_orbit_eV": 0.0, "states_at_fermi_level_with_spin_orbit_per_eV_per_atom": 0.78, "dimensions_of_bonding": 3, "is_polar": false, "nearest_neighbours_Å": {"Hf–Rh": 2.81, "Hf–Au": 2.95}, "neighbours": {"Hf": "4 Rh at 2.81 Å, 4 Au at 2.95 Å and 6 Hf (4 at 3.22, 1 at 3.30 and 1 at 3.76 Å)", "Rh": "8 Hf at 2.81 Å and 4 Rh at 3.22 Å", "Au": "8 Hf at 2.95 Å and 4 Au at 3.22 Å"}, "shortest_distances_of_other_pairs_Å": {"Rh–Au": 3.53}, "lowest_mixture_of_other_formulas": [{"formula": "HfAu", "space_group": "P4/nmm", "share_of_atoms": 0.5, "formation_energy_eV_per_atom": -0.584, "structure_is_from": "the Materials Project"}, {"formula": "HfRh", "space_group": "Cmcm", "share_of_atoms": 0.5, "formation_energy_eV_per_atom": -0.946, "structure_is_by_analogy": true}], "energy_above_that_mixture_meV_per_atom": 115}, "structure": {"cell": {"a": 3.22, "c": 7.061}, "sites": [["Hf", "2g", 0, 0, 0.2339], ["Rh", "1c", 0.5, 0.5, 0], ["Au", "1d", 0.5, 0.5, 0.5]], "relaxed_in": "r²SCAN", "before_relaxation": {"source": "a calculated one from the Alexandria database", "space_group": "P4/mmm", "cell": {"a": 3.257, "c": 7.011}, "sites": [["Hf", "2g", 0, 0, 0.2343], ["Rh", "1c", 0.5, 0.5, 0], ["Au", "1d", 0.5, 0.5, 0.5]]}}, "notes_on_the_results": {"notes": ["The crystal lies 120 meV per atom above another structure of this formula, one built by analogy with a form of Hf₂RhPd, in space group C2/m. That structure has a formation energy of −0.770 eV per atom and 18.8 Å³ per atom, and is listed with 8 atoms in its primitive cell. On its own mesh of k-points, that structure's gap is zero in r²SCAN.", "No lower state came from starting with parallel or opposed spins."]}, "run_times": {"relaxation_and_ground_state": ["The learned potential PET-MAD, first guess at the structure, which DFT may not use (4 atoms): 10 s on 4 vCPUs (Intel Xeon).", "Our DFT code, r²SCAN single point, 17 runs: from 8 s (4 atoms, 432 k-points, light settings) to 39 s (8 atoms, 216 k-points, spin-polarised, light settings) on 4 vCPUs (Intel Xeon), summing to 5.6 min.", "Our DFT code, r²SCAN relaxation (4 atoms, 512 k-points, 6 steps): 26 s on 4 vCPUs (Intel Xeon).", "Our DFT code, r²SCAN relaxation (4 atoms, 2,890 k-points, 5 steps): 22 s on 16 vCPUs (Intel Xeon).", "Our DFT code, r²SCAN single point with band energies (4 atoms, 576 k-points, bands at 270 k-points): 29 s on 4 vCPUs (Intel Xeon).", "Our DFT code, r²SCAN single point with density of states (4 atoms, 2,000 k-points): 27 s on 4 vCPUs (Intel Xeon).", "Our DFT code, r²SCAN+SOC single point with density of states (4 atoms, 2,000 k-points): 22 s on 16 vCPUs (Intel Xeon).", "Together these used 40 vCPU-minutes."]}}